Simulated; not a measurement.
{"formula": "ZnGa2GeN4", "space_group": "I-42m", "property": "point defect", "of": {"defect": "Li on Zn's site"}, "method": {"name": "r²SCAN supercell at one k-point, searched from several starting structures in PBEsol, corrected for its size, and set against HSE06's band edges", "program": "VASP 6.6.1, with our DFT code for the band edges and the permittivity, and pydefect 0.10.1 for the correction", "known_error": "Twenty-four acceptors' levels were 0.26 eV from measured ones on average, and mostly too deep, and localised holes were up to 0.8 eV too deep; formation energies were 0.5 eV off for Schottky and Frenkel pairs, nearly all in halides, and a like calculation of neutral oxygen vacancies was 0.8 eV off."}, "notes": ["Charges from +1 to −1 were calculated, in a supercell of 80 atoms whose images lie 10.0 Å apart. There, at one mean-value k-point, away from Γ, VASP relaxed nine defect structures with PBEsol, and then, with r²SCAN, the best at each charge that the defect held. A relaxation stops, often at its first step in the second functional, once it is predicted to gain under 4 meV more in the first or 8 meV in the second, and that gain is counted. One that runs out of steps may have up to 50 meV left. The size correction (after Kumagai and Oba) uses a static permittivity of 9.9 to 10.1 by axis.", "The remaining notes are on the crystal's structure and ground state.", "The gap in r²SCAN is typically 20 to 30% too narrow, by our tests."], "caution": "Some of these results are doubtful; see the notes after them.", "values": {"host_band_gap_eV": 2.99, "stable_charges": [0, -1], "further_charges_may_be_stable": true, "transition_levels": [{"charges": "0/-1", "above_valence_band_eV": 0.48, "below_conduction_band_eV": 2.51, "kind": "hole localised at the defect"}], "formation_energy_with_fermi_level_at_valence_band_top_eV": {"0": 2.27, "-1": 2.75}, "formation_energy_with_fermi_level_in_mid_gap_eV": 1.26, "growth_for_these_energies": {"chemical_potentials_from_elements_at_0_K_eV": {"Li": -0.93, "Zn": 0.0}, "in_equilibrium_with": ["the phases into which the crystal would decompose, in its place", "elemental Ge", "elemental Zn", "solid ZnGeN₂ from the Materials Project", "solid LiZn₁₃ from the Materials Project"]}, "unpaired_electrons": {"0": 1, "-1": 0}, "capture_of_a_carrier": {"charge_before": 0, "captures": "electron", "zero_phonon_line_eV": 2.51, "relaxation_energy_eV": 0.66, "mean_phonon_energy_meV": 56, "huang_rhys_factor": 11.9, "classical_barrier_to_nonradiative_capture_eV": 1.29, "emission_peak_if_radiative_eV": 1.85, "emission_width_at_300_K_eV": 0.51}}, "structure": {"cell": {"a": 4.524, "c": 8.867}, "sites": [["Zn", "2a", 0, 0, 0], ["Ga", "4d", 0, 0.5, 0.25], ["Ge", "2b", 0, 0, 0.5], ["N", "8i", 0.234, 0.234, 0.3748]], "relaxed_in": "r²SCAN", "starting_structure": "a calculated one from the Alexandria database"}, "ground_state": {"method": "r²SCAN", "program": "our DFT code", "energy_above_hull_meV_per_atom": 6, "magnetic_order": "none"}, "notes_on_the_results": {"notes": ["Aligned by the mean electrostatic potential, HSE06's valence-band top lies 0.61 eV below r²SCAN's, and its conduction-band bottom 0.28 eV above r²SCAN's, whose gap is 2.11 eV with the supercell's settings. Unless it is said below, a deep level stays put while those edges move, so its depth changes by that edge's shift.", "At the level (0/−1) the hole is localised on a single N (one with 2 Ga, 1 Ge and 1 Li neighbours). Its energy is taken from the orbital that it empties, in the distorted cell with that orbital filled, since r²SCAN would spread it out, and moves with the valence-band top from r²SCAN to HSE06. It isn't known whether the defect can turn positive, since no starting structure put a second hole into the first one's distortion.", "At a charge of −1, it has 4 N at 2.03 Å, where Zn had 4 N at 2.03 Å. At a charge of 0 the defect has the localised hole. 53% of its orbital is on one N, with 12% on another N nearby. The first N's bond to Ge, of 1.85 Å, lengthens by 0.03 Å, its 2 bonds to Ga, of 1.92 Å, lengthen by 0.04 Å, and its bond to Li, of 2.04 Å, lengthens by 0.34 Å. The N moves 0.21 Å relative to those neighbours.", "By these energies the crystal can't form from N₂ at 1000 K and 1 bar (−1.03 eV for N), so, of the growths that its competing phases allow, the one that needs the least of that gas is taken, whether or not it is the best. These energies put the crystal 6 meV per atom above its competing phases of other formulas, which is within the functional's error, so it is taken as level with them, which narrows the chemical potentials' range or fixes them.", "At a charge of 0 the defect can capture an electron from the conduction-band bottom, which frees 2.51 eV. The atoms then move, by 1.6 amu^½ Å in mass-weighted distance, and give 0.66 eV to phonons, so the emission peaks at 1.85 eV. Of that relaxation, 0.15 eV is the correction for the cell's size, mostly for the ions' polarisation beyond it. The motion and its forces are only those within the cell. By the forces that set off that motion, the phonons' mean energy is 56 meV, and so the Huang–Rhys factor is 12. That makes the band 0.45 eV wide at half its height in the cold, and 0.51 eV at 300 K. The two states' parabolas cross 1.3 eV up, which is the classical barrier to capture without light. Any error in HSE06's gap passes into these energies. Stiff modes rule the phonons' mean energy, so the Huang–Rhys factor is a lower bound. In our tests in GaN, this method's emission peaks were 0.15 to 0.9 eV too low.", "With the Fermi level at the valence-band top, the formation energy is 3.74 eV at a charge of +1. By these runs that charge is never stable, and in a larger cell the defect may not keep it.", "With the Fermi level less than 0.24 eV below the conduction-band bottom its energy is below zero, so it would form until it had pushed the Fermi level back.", "Only the nearest neighbours are listed, so longer bonds may be left out. HSE06 often makes so wide a gap too narrow, by a few tenths of an eV or, in the widest, by over 2 eV, so levels may lie further from one edge or both than is given, and one just inside the true gap may be missed. The edges' error also passes into the formation energies of charged states, and of those with a shallow or localised carrier."]}, "run_times": {"this_property": ["Our DFT code, r²SCAN single point (8 atoms, 5×5×5 k-mesh): 7 s on 4 vCPUs (AMD EPYC).", "Our DFT code, HSE06 single point (8 atoms, 5×5×5 k-mesh): 13 s on 16 vCPUs (AMD EPYC).", "Our DFT code, r²SCAN single point with band energies (8 atoms, 245 k-points, bands at 4 k-points): 8 s on 4 vCPUs (AMD EPYC).", "Our DFT code, r²SCAN DFPT Γ-point phonons, permittivity and Born charges with their ground state (8 atoms, 147 k-points, further k-points of its own for the field's response): 83 s on 4 vCPUs (Intel Xeon Platinum 8488C).", "pydefect, finite-size charge corrections, 11 runs: 2 to 3 s each on 4 vCPUs (Intel Xeon), summing to 26 s.", "Its runs, timed or not, include those on the perfect crystal, and any on an element, but not those behind its hull of competing phases."]}}